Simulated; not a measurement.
{"formula": "C17H16Br2N2", "space_group": "P2_1", "property": "Bader charges", "method": {"name": "r²SCAN+rVV10, with Bader's analysis of the density", "program": "our DFT code", "known_error": "In our tests on over 100 crystals, our DFT code's and VASP's mean charges of an element differed by 0.01 e in the median, and by about 0.3 e at most, in perchlorates, where our DFT code's match a calculation with all the electrons."}, "notes": ["Sites are numbered by element in the order of the structure's list, and are given only where an element's atoms differ by 0.05 e or more.", "A Bader charge is not an oxidation state: in a salt it's usually smaller, and in an alloy it also counts how the atoms share the space.", "Our own script averages the atoms' charges, and gives any maximum of the density on a bond between two like atoms of a non-metal or metalloid to those atoms.", "The remaining notes are on the crystal's structure and ground state.", "In a crystal of molecules, the gap in r²SCAN+rVV10 was typically 35 to 45% narrower than by G₀W₀ in our tests."], "values": {"mean_charges_e": {"C": 0.1, "H": 0.04, "N": -1.11, "Br": -0.09}, "charges_of_unlike_sites_e": {"C1": -0.03, "C2": 0.02, "C3": 0.34, "C4": -0.04, "C5": -0.01, "C6": 0.01, "C7": 0.39, "C8": -0.13, "C9": 0.67, "C10": -0.12, "C11": 0.39, "C12": -0.02, "C13": 0.0, "C14": -0.03, "C15": 0.01, "C16": -0.04, "C17": 0.35, "H1": 0.04, "H2": 0.01, "H3": 0.04, "H4": 0.04, "H5": 0.04, "H6": 0.04, "H7": 0.04, "H8": 0.05, "H9": 0.03, "H10": 0.03, "H11": 0.02, "H12": 0.06, "H13": 0.05, "H14": 0.04, "H15": 0.05, "H16": 0.05}, "mean_basin_volumes_Å3": {"C": 9.7, "H": 6.5, "N": 10.8, "Br": 35.7}}, "structure": {"cell": {"a": 7.613, "b": 8.228, "c": 11.872, "beta": 96.67}, "sites": [["C", "2a", 0.0325, 0, 0.4385], ["C", "2a", 0.0078, 0.4632, 0.4531], ["C", "2a", 0.0414, 0.5259, 0.7723], ["C", "2a", 0.0886, 0.4748, 0.6571], ["C", "2a", 0.1262, 0.9804, 0.649], ["C", "2a", 0.1756, 0.4011, 0.4422], ["C", "2a", 0.2534, 0.4031, 0.6468], ["C", "2a", 0.2738, 0.7987, 0.9036], ["C", "2a", 0.2795, 0.3589, 0.8455], ["C", "2a", 0.2935, 0.3688, 0.5372], ["C", "2a", 0.3118, 0.6459, 0.8606], ["C", "2a", 0.3415, 0.5591, 0.1623], ["C", "2a", 0.3863, 0.9303, 0.8996], ["C", "2a", 0.4119, 0.2606, 0.185], ["C", "2a", 0.4549, 0.414, 0.1474], ["C", "2a", 0.4743, 0.6288, 0.8167], ["C", "2a", 0.4767, 0.9688, 0.2336], ["H", "2a", -0.0059, 0.6513, 0.768], ["H", "2a", 0.0637, 0.0125, 0.7243], ["H", "2a", 0.0664, 0.9505, 0.2029], ["H", "2a", 0.1612, 0.0513, 0.4284], ["H", "2a", 0.1958, 0.8652, 0.6671], ["H", "2a", 0.2263, 0.0713, 0.6366], ["H", "2a", 0.1788, 0.2637, 0.8381], ["H", "2a", 0.2128, 0.3738, 0.359], ["H", "2a", 0.202, 0.5269, 0.1571], ["H", "2a", 0.2879, 0.2431, 0.2201], ["H", "2a", 0.3567, 0.6503, 0.0975], ["H", "2a", 0.3498, 0.0463, 0.9331], ["H", "2a", 0.3764, 0.3348, 0.9187], ["H", "2a", 0.3757, 0.9068, 0.1756], ["H", "2a", 0.3814, 0.6152, 0.2449], ["H", "2a", 0.42, 0.9907, 0.3126], ["N", "2a", 0.1918, 0.5137, 0.8615], ["N", "2a", 0.3706, 0.3603, 0.7442], ["Br", "2a", 0.0597, 0.8353, 0.9681], ["Br", "2a", 0.4902, 0.7626, 0.4839]], "relaxed_in": "r²SCAN+rVV10", "starting_structure": "a measured one from the Crystallography Open Database"}, "ground_state": {"method": "r²SCAN+rVV10", "program": "our DFT code", "energy_above_hull_meV_per_atom": 253, "magnetic_order": "none"}, "notes_on_the_results": {"notes": ["The basins leave out 2% of the cell, where the density is under 0.001 electrons per bohr³."]}, "run_times": {"this_property": ["Our DFT code, r²SCAN+rVV10 single point with Bader charges (74 atoms, 60 k-points): 78 s on 16 vCPUs (Intel Xeon)."]}}